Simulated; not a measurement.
{"formula": "Rb2ThBr2Cl4", "space_group": "I4/mmm", "property": "Bader charges", "method": {"name": "r²SCAN+rVV10, with Bader's analysis of the density", "program": "our DFT code", "known_error": "In our tests on over 100 crystals, our DFT code's and VASP's mean charges of an element differed by 0.01 e in the median, and by about 0.3 e at most, in perchlorates, where our DFT code's match a calculation with all the electrons."}, "notes": ["A Bader charge is not an oxidation state: in a salt it's usually smaller, and in an alloy it also counts how the atoms share the space.", "Our own script averages the atoms' charges, and gives any maximum of the density on a bond between two like atoms of a non-metal or metalloid to those atoms.", "The values leave out spin–orbit coupling.", "The remaining notes are on the crystal's structure and ground state.", "The gap of a halide in r²SCAN+rVV10 is typically 25 to 35% too narrow, by our tests.", "With spin–orbit coupling a gap in r²SCAN+rVV10 is usually too narrow, so it needn't be nearer the real one than the gap without."], "values": {"mean_charges_e": {"Rb": 0.89, "Th": 2.52, "Br": -0.7, "Cl": -0.73}, "mean_basin_volumes_Å3": {"Rb": 30.6, "Th": 19.9, "Br": 39.9, "Cl": 34.6}}, "structure": {"cell": {"a": 7.426, "c": 10.864}, "sites": [["Rb", "4d", 0, 0.5, 0.25], ["Th", "2a", 0, 0, 0], ["Br", "4e", 0, 0, 0.2615], ["Cl", "8h", 0.2536, 0.2536, 0]], "relaxed_in": "r²SCAN+rVV10", "starting_structure": "a calculated one from the Alexandria database"}, "ground_state": {"method": "r²SCAN+rVV10", "program": "our DFT code", "energy_above_hull_meV_per_atom": 55, "magnetic_order": "none"}, "run_times": {"this_property": ["Our DFT code, r²SCAN+rVV10 single point with Bader charges (9 atoms, 5×5×5 k-mesh): 38 s on 4 vCPUs (Intel Xeon)."]}}